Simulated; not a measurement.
{"formula": "Ag2Sc2NpSe6", "space_group": "C2/m", "property": "relaxed structure and formation energy", "method": {"name": "r²SCAN+rVV10", "program": "dft", "known_error": "On compounds of Pa to Cm in our tests, with or without rVV10, it missed over 50 measured formation enthalpies by 0.07 to 0.08 eV per atom and 147 volumes by 2.2% on average."}, "notes": ["A learned potential took the relaxation's first steps, and DFT finished it. No distortion of lower symmetry was looked for, except any that an order of spins or orbitals brings, so the crystal may be unstable against one.", "The values with spin–orbit coupling rest on a further run, with no atom moved and the spins started along c. All the others leave it out. With Pa to Cm we haven't tested the coupling's effect on the formation energy against measurement, and it can differ much between functionals and between programs.", "The hull is built from a list of measured and predicted phases of these elements, in the same method. Most of those were relaxed by a learned potential and then loosely by DFT, which in a few left the potential's cell as it was.", "In our tests the cohesive energies of 22 transition metals missed by 0.4 eV per atom on average, and a compound carries its elements' errors in proportion.", "In our tests the cohesive energies of Th to Cm missed by up to 1 eV per atom.", "A label such as Se1 counts that element's sites, in the structure's order.", "Our list of phases has no other structure of this formula, so none was compared.", "A partly filled 5f shell has several states in r²SCAN, and a calculation can end in one that is up to 0.1 eV per atom above the lowest, with another gap and another ranking of the magnetic orders.", "The moments on neptunium are the spins alone, without the orbital moment, which opposes the spin and is usually as large or larger. The real moments on neptunium, and their order, may be quite different, or they may vanish.", "Neptunium has no stable isotope, so this crystal is radioactive.", "r²SCAN+rVV10 can choose the wrong magnetic order, or give one to a crystal that really has none."], "values": {"formation_energy_eV_per_atom": -1.344, "energy_above_hull_meV_per_atom": 39, "cohesive_energy_eV_per_atom": 4.61, "band_gap_eV": 0.99, "gap_is_direct": false, "least_direct_gap_eV": 1.05, "density_g_per_cm3": 6.3, "volume_Å3_per_atom": 24.36, "magnetic_order": "antiferromagnetic", "kind_of_order_is_decided_in_this_method": true, "net_moment_μB_per_formula_unit": 0.0, "formation_energy_with_spin_orbit_eV_per_atom": -1.338, "band_gap_with_spin_orbit_eV": 0.94, "dimensions_of_bonding": 3, "is_polar": false, "nearest_neighbours_Å": {"Ag–Se": 2.65, "Sc–Se": 2.71, "Np–Se": 2.83}, "neighbours": {"Ag": "6 Se (2 at 2.65, 2 at 2.83 and 2 at 3.36 Å) and 1 Ag at 2.95 Å [AgSe₆ octahedron, uneven bonds, angles 78 to 117°]", "Sc": "6 Se (4 at 2.71 and 2 at 2.72 Å) [ScSe₆ octahedron, angles 85 to 92°]", "Np": "6 Se (2 at 2.83 and 4 at 2.84 Å) [NpSe₆ octahedron, angles 85 to 95°]", "Se1": "2 Sc at 2.72 Å, 1 Np at 2.83 Å and 2 Ag at 2.83 Å", "Se2": "2 Ag at 2.65 and 3.36 Å, 2 Sc at 2.71 Å and 1 Np at 2.84 Å"}, "shortest_distances_of_other_pairs_Å": {"Ag–Np": 3.65, "Sc–Sc": 3.95, "Sc–Np": 3.97}, "lowest_mixture_of_other_formulas": [{"formula": "AgScSe2", "space_group": "P-3m1", "share_of_atoms": 0.727, "formation_energy_eV_per_atom": -1.285, "structure_is_from": "the Materials Project"}, {"formula": "NpSe2", "space_group": "Pbcm", "share_of_atoms": 0.273, "formation_energy_eV_per_atom": -1.643, "structure_is_by_analogy": true}], "energy_above_that_mixture_meV_per_atom": 39}, "structure": {"cell": {"a": 6.849, "b": 11.987, "c": 6.685, "beta": 102.45}, "sites": [["Ag", "4g", 0, 0.1229, 0], ["Sc", "4h", 0, 0.3325, 0.5], ["Np", "2c", 0, 0, 0.5], ["Se", "4i", 0.2995, 0, 0.2676], ["Se", "8j", 0.2218, 0.1739, 0.7327]], "relaxed_in": "r²SCAN+rVV10", "before_relaxation": {"source": "a calculated one from the Alexandria database", "space_group": "C2/m", "cell": {"a": 6.897, "b": 12.095, "c": 6.801, "beta": 100.26}, "sites": [["Ag", "4g", 0, 0.1204, 0], ["Sc", "4h", 0, 0.3341, 0.5], ["Np", "2c", 0, 0, 0.5], ["Se", "4i", 0.3045, 0, 0.2705], ["Se", "8j", 0.2112, 0.1743, 0.7259]]}}, "notes_on_the_results": {"notes": ["Through its 6 Se, Ag shares edges with 3 Ag, 4 Sc and 2 Np, and corners with 4 Sc and 2 Np. Through its 6 Se, Sc shares edges with 4 Ag, 3 Sc and 3 Np, and corners with 4 Ag. Through its 6 Se, Np shares edges with 4 Ag and 6 Sc, and corners with 4 Ag.", "The formation energy is relative to fcc Ag, hcp Sc (ferromagnetic in r²SCAN+rVV10, unlike the real metal; the moments lower that metal by about 40 meV per Sc atom), α-Np and trigonal Se.", "Its gap is called direct or indirect in the zone of the magnetic cell, which is twice as large as the crystal's primitive cell and folds its bands. r²SCAN puts the filled 5f levels of neptunium too high and the empty ones too low, so the real gap may be much wider than r²SCAN's."]}, "run_times": {"relaxation_and_ground_state": ["The learned potential PET-OMat, first guess at the structure, which DFT may not use (11 atoms): 13 s on 4 vCPUs (AMD EPYC).", "r²SCAN+rVV10 single point, 9 runs (spin-polarised): from 86 s (11 atoms, 24 k-points, light settings) to 3.7 min (22 atoms, 12 k-points, light settings) on 4 vCPUs (Intel Xeon), summing to 23 min.", "r²SCAN+rVV10 single point, 5 runs (spin-polarised): from 66 s (22 atoms, 18 k-points, light settings) to 6.7 min (22 atoms, 96 k-points) on 16 vCPUs, summing to 13 min.", "r²SCAN+rVV10 relaxation (11 atoms, 36 k-points, spin-polarised, 9 steps): 5.0 min on 16 vCPUs (Intel Xeon).", "r²SCAN+rVV10 single point with band energies, 3 runs (22 atoms, spin-polarised): from 1.7 min (12 k-points, bands at 12 k-points) to 7.9 min (96 k-points, bands at 57 k-points) on 16 vCPUs (Intel Xeon), summing to 16 min.", "r²SCAN+rVV10+SOC single point with band energies (22 atoms, 12 k-points, bands at 12 k-points): 10 min on 16 vCPUs (Intel Xeon).", "Together these used 13 vCPU-hours."]}}